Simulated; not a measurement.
{"formula": "LuNb6Cl18", "space_group": "R-3", "property": "band gap and magnetic moments under pressure", "method": {"name": "r²SCAN+rVV10, from cells of slightly less and more volume with the shape and atoms relaxed, at 0 K", "program": "dft", "known_error": "In our tests of r²SCAN on nine mostly stiff crystals without moments, the gap's dE/d ln V was on average 1.0 eV from the measured one and its dE/dP 7 meV per GPa, though a soft crystal's error per GPa can be many times that, and those tests say nothing of a magnet's slopes."}, "notes": ["The remaining notes are on the crystal's structure and ground state.", "r²SCAN+rVV10 can choose the wrong magnetic order, or give one to a crystal that really has none."], "caution": "Some of these results are doubtful; see the notes after them.", "structure": {"cell": {"a": 9.215, "c": 25.175}, "sites": [["Lu", "3a", 0, 0, 0], ["Nb", "18f", 0.0421, 0.202, 0.5479], ["Cl", "18f", 0.0338, 0.2452, 0.9411], ["Cl", "18f", 0.0484, 0.2341, 0.3892], ["Cl", "18f", 0.0533, 0.2462, 0.1674]], "relaxed_in": "r²SCAN+rVV10", "starting_structure": "a calculated one from the Materials Project"}, "values": {"gap_slope_with_pressure_meV_per_GPa": -13.6, "gap_slope_with_log_volume_eV": 0.31, "least_direct_gap_slope_with_log_volume_eV": 0.05, "log_moment_slope_with_log_volume": null, "hydrostatic_bulk_modulus_GPa": 23.0}, "ground_state": {"method": "r²SCAN+rVV10", "program": "dft", "energy_above_hull_meV_per_atom": 0, "band_gap_eV": 0.23, "magnetic_order": "ferromagnetic", "kind_of_order_is_decided_in_this_method": false}, "notes_on_the_results": {"notes": ["With 1% less and more volume (steps of 0.01 in ln V), and the shape and atoms relaxed, in the same magnetic order, the pressure changes by +0.24 and −0.22 GPa, which is a bulk modulus of 23.0 GPa. Each 1% of volume changes a by 0.39% and c by 0.22%.", "The r²SCAN+rVV10 gap changes by −3 meV when squeezed and by +3 meV when stretched, so dE/d ln V is 0.31 eV and dE/dP is −13.6 meV per GPa.", "The least direct gap changes by −1 meV when squeezed and by 0 meV when stretched, so its dE/d ln V is 0.05 eV and its dE/dP is −2.2 meV per GPa.", "The moments are too weak for a slope, at 0.046 μB per atom. From the squeezed cell to the stretched one, the integral of the spin density's size is 0.046, 0.046 and 0.046 μB per atom.", "A slope of under 1 eV in the volume is within the method's error, so even its sign is unsure.", "The remaining notes are on the crystal's structure and ground state.", "In r²SCAN+rVV10, a gap as narrow as this crystal's is often half the real one, or less."]}, "run_times": {"this_property": ["r²SCAN+rVV10 relaxation in a fixed cell, 7 runs (25 atoms, 4×4×4 k-mesh, spin-polarised): from 16 s (1 step) to 52 s (5 steps) on 16 vCPUs (AMD EPYC), summing to 4.0 min.", "r²SCAN+rVV10 single point with band energies, 3 runs (25 atoms, 4×4×4 k-mesh, bands at 40 k-points, spin-polarised): 31 to 40 s each on 16 vCPUs (AMD EPYC), summing to 1.8 min.", "Together these used 92 vCPU-minutes."]}}